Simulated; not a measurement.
{"formula": "ZrCoSb", "space_group": "F-43m", "property": "the elastic constants, and the bulk, shear and Young's moduli", "method": {"name": "small strains, starting from the crystal as relaxed in OFR2", "program": "VASP 6.6.1", "run_in": "OFR2", "as_run": ["VASP strained the relaxed crystal, in OFR2."], "in_general": "The cell is strained slightly along each independent direction, its atoms are relaxed, and the elastic constants are read from the stresses, in the ground state's own method and magnetic order. The moduli are Hill's means for a dense polycrystal at 0 K. They say how a perfect crystal gives at first, and nothing of when it yields or breaks. Our DFT code, VASP or ABINIT gives the forces and stresses, and our own scripts fit the constants to them. Outside our DFT code they also relax the atoms, and they correct VASP's stress for its cutoff."}, "notes": ["VASP strained the relaxed crystal, in OFR2."], "structure": {"cell": {"a": 6.043}, "sites": [["Zr", "4a", 0, 0, 0], ["Co", "4c", 0.25, 0.25, 0.25], ["Sb", "4b", 0.5, 0.5, 0.5]], "relaxed_in": "OFR2", "starting_structure": "a calculated one from the Open Quantum Materials Database"}, "values": {"bulk_modulus_in_GPa": 147, "shear_modulus_in_GPa": 84, "Young's_modulus_in_GPa": 213}, "notes_on_the_results": {"notes": ["Elastic constants in GPa (atoms relaxed under strains of about 1%): C₁₁ = 291, C₁₂ = 75.6, C₄₄ = 71.6.", "A polycrystal, by Hill's mean: bulk modulus 147 GPa, shear modulus 84.4 GPa, Young's modulus 213 GPa, Poisson's ratio 0.26."]}, "run_times": {"this_calculation": ["The learned potential PET-OMat, finite-difference Hessian to precondition DFT's relaxation, 2 runs (3 atoms): 8 to 9 s each on 4 vCPUs (Intel Xeon).", "VASP, OFR2 relaxation in a fixed cell for the elastic constants, 2 runs (3 atoms, 7×7×7 k-mesh): 17 min (4 steps) and 18 min (7 steps) on 16 vCPUs.", "Together these used 9.4 vCPU-hours."]}}